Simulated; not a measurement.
{"formula": "Y2AgSb4", "space_group": "P-4m2", "property": "relaxed structure and formation energy", "method": {"name": "r²SCAN+rVV10", "program": "dft"}, "notes": ["A learned potential took the relaxation's first steps, and DFT finished it. No distortion of lower symmetry was looked for, except any that an order of spins or orbitals brings, so the crystal may be unstable against one.", "The values with spin–orbit coupling rest on a further run, with no atom moved. All the others leave it out.", "The hull is built from a list of measured and predicted phases of these elements, in the same method. Most of those were relaxed by a learned potential and then loosely by DFT, which in a few left the potential's cell as it was.", "In our tests the cohesive energies of 22 transition metals missed by 0.4 eV per atom on average, and a compound carries its elements' errors in proportion.", "The states at the Fermi level are averaged over about 0.1 eV.", "A label such as Sb1 counts that element's sites, in the structure's order.", "The formation energy is relative to hcp Y (ferromagnetic in r²SCAN+rVV10, unlike the real metal; the moments lower that metal by about 40 meV per Y atom), fcc Ag and rhombohedral Sb.", "Our list of phases has no other structure of this formula, so none was compared."], "values": {"formation_energy_eV_per_atom": -0.734, "energy_above_hull_meV_per_atom": 79, "cohesive_energy_eV_per_atom": 4.03, "band_gap_eV": 0.0, "states_at_fermi_level_per_eV_per_atom": 0.4, "unenhanced_sommerfeld_coefficient_mJ_per_K2_per_mol_of_atoms": 0.94, "density_g_per_cm3": 6.97, "volume_Å3_per_atom": 26.32, "magnetic_order": "none", "formation_energy_with_spin_orbit_eV_per_atom": -0.738, "band_gap_with_spin_orbit_eV": 0.0, "states_at_fermi_level_with_spin_orbit_per_eV_per_atom": 0.4, "dimensions_of_bonding": 3, "is_polar": false, "nearest_neighbours_Å": {"Ag–Sb": 2.69, "Sb–Sb": 3.07, "Y–Sb": 3.18}, "neighbours": {"Y": "8 Sb (4 at 3.18 and 4 at 3.29 Å) and 2 Ag at 3.25 Å", "Ag": "4 Sb at 2.69 Å and 4 Y at 3.25 Å", "Sb1": "4 Sb at 3.07 Å and 4 Y at 3.29 Å", "Sb2": "4 Sb at 3.07 Å and 4 Y at 3.29 Å", "Sb3": "2 Ag at 2.69 Å (107° apart) and 4 Y at 3.18 Å"}, "lowest_mixture_of_other_formulas": [{"formula": "YAgSb2", "space_group": "P4/nmm", "share_of_atoms": 0.571, "formation_energy_eV_per_atom": -0.721, "structure_is_from": "the Materials Project"}, {"formula": "YSb", "space_group": "Fm-3m", "share_of_atoms": 0.286, "formation_energy_eV_per_atom": -1.405, "structure_is_from": "the Materials Project"}, {"formula": "Sb", "share_of_atoms": 0.143}], "energy_above_that_mixture_meV_per_atom": 79}, "structure": {"cell": {"a": 4.336, "c": 9.798}, "sites": [["Y", "2g", 0, 0.5, 0.2474], ["Ag", "1a", 0, 0, 0], ["Sb", "1c", 0.5, 0.5, 0.5], ["Sb", "1d", 0, 0, 0.5], ["Sb", "2g", 0, 0.5, 0.8368]], "relaxed_in": "r²SCAN+rVV10", "before_relaxation": {"source": "a calculated one from the Alexandria database", "space_group": "P-4m2", "cell": {"a": 4.406, "c": 9.712}, "sites": [["Y", "2g", 0, 0.5, 0.2487], ["Ag", "1a", 0, 0, 0], ["Sb", "1c", 0.5, 0.5, 0.5], ["Sb", "1d", 0, 0, 0.5], ["Sb", "2g", 0, 0.5, 0.8321]]}}, "notes_on_the_results": {"notes": ["No lower state came from starting with parallel spins."], "on_the_method": {"known_error": "On compounds with a large volume per atom in our tests, it missed measured formation enthalpies by 0.06 eV per atom and volumes by 1.7% on average. Its competing phases and elements may have used any of our builds. Put on one zero, their energies agreed within 0.13 meV per atom in nine of ten, but about one magnetic run in fifty ended in another state."}}, "run_times": {"relaxation_and_ground_state": ["The learned potential PET-MAD, first guess at the structure, which DFT may not use (7 atoms): 12 s on 4 vCPUs (AMD EPYC).", "r²SCAN+rVV10 single point, 5 runs (7 atoms): from 9 s (192 k-points, light settings) to 19 s (486 k-points) on 4 vCPUs (AMD EPYC), summing to 74 s.", "r²SCAN+rVV10 relaxation (7 atoms, 196 k-points, 5 steps): 22 s on 4 vCPUs (Intel Xeon).", "r²SCAN+rVV10 relaxation (7 atoms, 486 k-points, 4 steps): 17 s on 16 vCPUs (AMD EPYC).", "r²SCAN+rVV10 single point with band energies (7 atoms, 256 k-points, bands at 126 k-points): 11 s on 16 vCPUs (AMD EPYC).", "r²SCAN+rVV10 single point with density of states (7 atoms, 147 k-points, 1,176-point k-mesh for the density of states): 7 s on 16 vCPUs (AMD EPYC).", "r²SCAN+rVV10+SOC single point with density of states (7 atoms, 147 k-points, 1,176-point k-mesh for the density of states): 25 s on 16 vCPUs (AMD EPYC).", "Together these used 23 vCPU-minutes."]}}